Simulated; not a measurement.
{"formula": "Sc5ZnIn4", "space_group": "P4/mmm", "property": "magnetic ground state among collinear orders", "method": {"name": "r²SCAN", "program": "dft", "known_error": "On metals with no moment on V to Ni or in an f shell in our tests, it told rightly whether a magnet has a net moment or is an antiferromagnet in 4 of 7, gave moments to 7 of 18 that have no magnetic order, and made weak magnets' moments several times too large. Its competing phases and elements may have used any of our builds. Put on one zero, their energies agreed within 0.13 meV per atom in nine of ten, but about one magnetic run in fifty ended in another state."}, "notes": ["The moments are spins alone, and a site's is that within a sphere whose radius is about 0.4 of its atom's shortest bond.", "A label such as Sc1 counts that element's sites, in the structure's order.", "r²SCAN can give a metal moments that are too large, or that the real one lacks, and can choose the wrong order."], "caution": "Some of these results are doubtful; see the notes after them.", "values": {"magnetic_order": "antiferromagnetic", "kind_of_order_is_decided_in_this_method": false, "net_moment_μB_per_formula_unit": 0.0, "site_moments_μB": {"Sc1": [0.37, -0.37], "Sc2": [0.37, -0.37], "Sc3": [0.21, -0.21]}, "list_of_orders": [{"order": "the ground state's order (spins opposed in all of the Sc3–Sc3 pairs at 3.35 Å, all of the Sc2–Sc3 pairs at 4.11 Å and all of the Sc1–Sc2 pairs at 4.20 Å)", "energy_meV_per_magnetic_atom": -9.4}, {"order": "spins opposed in none of the Sc3–Sc3 pairs at 3.35 Å, all of the Sc2–Sc3 pairs at 4.11 Å and all of the Sc1–Sc2 pairs at 4.20 Å", "energy_meV_per_magnetic_atom": -6.8}, {"order": "spins opposed in all of the Sc3–Sc3 pairs at 3.35 Å, none of the Sc2–Sc3 pairs at 4.11 Å and all of the Sc1–Sc2 pairs at 4.20 Å", "energy_meV_per_magnetic_atom": -6.5}, {"order": "parallel spins", "energy_meV_per_magnetic_atom": 0}]}, "structure": {"cell": {"a": 3.306, "c": 19.715}, "sites": [["Sc", "1a", 0, 0, 0], ["Sc", "2g", 0, 0, 0.2099], ["Sc", "2g", 0, 0, 0.416], ["Zn", "1d", 0.5, 0.5, 0.5], ["In", "2h", 0.5, 0.5, 0.1051], ["In", "2h", 0.5, 0.5, 0.314]], "relaxed_in": "r²SCAN", "starting_structure": "a calculated one from the Alexandria database"}, "ground_state": {"method": "r²SCAN", "program": "dft", "energy_above_hull_meV_per_atom": 11}, "notes_on_the_results": {"notes": ["By their coarse meshes of k-points, the list's energies can be several meV off.", "The magnetic order is undecided, since the lowest states are too close to rank with confidence. One of them has a net moment of 0.5 μB per formula unit, and the values are for another. Spins are opposed in 1/5 of the Sc3–Sc3 pairs at 3.31 Å and in all of the Sc2–Sc3 pairs at 4.06 Å. The spins form alternating (001) layers, 3.3 to 4.1 Å apart.", "This is the lowest state found from 31 collinear starts. The list's distances and energies, per Sc, are from rougher runs with fewer k-points, on the structure relaxed from parallel spins. With the two compared states relaxed and with the full k-points, this state lies 9.3 meV per Sc below parallel spins. The list leaves out further states, from −5.7 up."]}}